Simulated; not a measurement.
{"molecule": "AsFCl", "what": "The cross section and rate for the ionisation of chlorofluoroarsenic by electrons, with its polarisability, in the gas", "formula": "AsClF", "about": "Each species is calculated as one molecule in vacuum, in its lowest form found. Molecules are chosen to fill series, and some have never been made.", "series": ["The ions of MFCl, in the gas", "The ions of AsClX, in the gas", "The ions of AsFX, in the gas", "The ions of AsFₙCl, in the gas", "The ions of AsF₂₋ₙClₙ, in the gas", "The ions of AsFClₙ, in the gas"], "method": {"structure": "The lowest form found of the neutral, a doublet, from starts that the learned potential OrbMol-v2 proposed. It was relaxed in ωB97X-D3(BJ), in PySCF.", "cross_section": "The binary-encounter-Bethe (BEB) model of Kim and Rudd (Phys. Rev. A 50, 3954), a formula with no fitted constant, on the binding and kinetic energies of Hartree–Fock orbitals from PySCF 2.15.1. Those are in def2-TZVP. The level with the largest share (94%) of the orbital that ωB97X-D3(BJ)'s ion lacks is moved to ωB97M-V's vertical ionisation energy, as is any that lies above that, and the others keep Hartree–Fock's energies, which are often too deep. The rates depend strongly on those levels, so they're rougher than the peak. It's the total over all the ions that a collision gives, but leaves out excitation followed by autoionisation. Orbitals of like energies are listed together. Atoms beyond Ne have that basis uncontracted, and SBKJC core potentials, after Huo and Kim (Chem. Phys. Lett. 319, 576). Ionisation from those cores is left out.", "on_G₀W₀'s_levels": "The same sum, on ωB97X-D3(BJ)'s orbitals in that basis, with their binding energies from PySCF's G₀W₀ (density-fitted, by analytic continuation), and with no level moved. Each estimates a band of the photoelectron spectrum, without spin–orbit coupling, though beyond about 20 eV a real band often breaks up into satellites. Levels that DFT puts deeper than 40 eV only keep DFT's energies, and are marked so. A level's make-up is Löwdin's, in the free atoms' orbitals. Each spin has levels of its own, which only roughly stand for the ion's multiplets.", "dipole_and_polarisability": "ωB97M-V without its VV10 term, in PySCF, with all electrons in x2c-TZVPPall and diffuse functions. The polarisability is the electronic part alone, from the dipole in small static fields."}, "checks_against_measurements": ["On 13 measured peak cross sections of main-group molecules (etchants, CO2 and halides of Si, Ga, Ge and Sn), BEB on Hartree–Fock's levels is off by a mean of 1.54 Å² (20.6%), and it misses the limits that were set beforehand (20% in values, 50% in their differences, and 85% of those with the right sign). Its mean signed error is -9.8%, and its largest is 3.71 Å². Its differences between related molecules are 38% off, and 10 of the 11 that are clearly not zero have the right sign. On those 13, BEB on G₀W₀'s levels is off by 22.7%, and misses the limits too. On 7 more (alcohols, oxides of nitrogen and C2H2), which are too few to judge, the two are off by 12.5% and 20.6%, or 16.1% and 19.5% with a rough value for SiMe4.", "The rates, and the cross sections away from the peak, aren't checked.", "On 240 measured photoelectron bands up to 20 eV, of 50 small closed-shell molecules with no metal (matched in order), G₀W₀ is off by a mean of 0.24 eV (1.6%) and at most 1.0 eV, which passes the limit of 3% that was set beforehand. On 58 measured first bands of closed shells, many with heavy atoms, G₀W₀ is off by a mean of 0.15 eV (1.3%) and at most 0.5 eV, which passes the limit of 3% that was set beforehand. Radicals' aren't checked.", "On 16 measured polarisabilities (of hydrides, halides, three metallocenes and OsO4), ωB97M-V is off by a mean of 0.31 Å³ (3.6%), which passes the limit of 6% that was set beforehand, as do its trends. It had no case like this one, so this counts as unchecked."], "vertical_ionisation_energy_eV": {"ωB97M-V": 8.93, "PBE0-D3(BJ)": 9.02, "r²SCAN-D4": 8.98, "B2GP-PLYP-D3(BJ)": 8.92, "CCSD(T)": 8.92}, "Hartree–Fock_orbitals_[binding_eV,kinetic_eV,electrons]": [[9.8, 22.3, 1, "moved to the ionisation energy"], [12.4, 25.9, 1], [12.9, 26.4, 1], [13.1, 22.7, 1], [13.3, 26.3, 2], [13.9, 23.2, 1], [16.8, 45.2, 1], [17.3, 54.6, 1], [17.5, 79.2, 1], [18.1, 75.8, 2], [18.4, 78.3, 1], [21.6, 43.0, 1], [23.0, 33.8, 1], [30.3, 14.3, 2], [42.9, 102.0, 2], [715.4, 1013.4, 2]], "BEB_cross_section_Å²": {"10 eV": 0.115, "12 eV": 0.329, "15 eV": 1.03, "20 eV": 2.57, "30 eV": 4.86, "50 eV": 6.78, "70 eV": 7.22, "100 eV": 7.06, "200 eV": 5.66, "500 eV": 3.36, "1000 eV": 2.04}, "its_peak": {"eV": 76, "Å²": 7.23}, "BEB_rate_coefficient_for_Maxwellian_electrons_m³_per_s": {"kT = 2 eV": {"value": 2e-16, "with_the_methods'_highest_and_lowest_ionisation_energies": [1.9e-16, 2e-16]}, "kT = 3 eV": {"value": 1.5e-15, "with_the_methods'_highest_and_lowest_ionisation_energies": [1.5e-15, 1.5e-15]}, "kT = 5 eV": {"value": 9.5e-15, "with_the_methods'_highest_and_lowest_ionisation_energies": [9.3e-15, 9.5e-15]}, "kT = 10 eV": {"value": 4.9e-14, "with_the_methods'_highest_and_lowest_ionisation_energies": [4.9e-14, 4.9e-14]}}, "on_G₀W₀'s_levels": {"G₀W₀_levels_[binding_eV,kinetic_eV,electrons,make-up]": [[9.1, 24.5, 1, "76% As 4p"], [12.2, 28.8, 2, "70% Cl 3p"], [12.4, 24.7, 1, "90% Cl 3p"], [12.7, 33.9, 2, "61% Cl 3p"], [13.0, 26.1, 1, "82% Cl 3p"], [15.3, 76.1, 1, "90% F 2p"], [15.6, 68.0, 2, "76% F 2p"], [15.9, 74.2, 1, "86% F 2p"], [16.0, 56.8, 2, "56% F 2p, 24% Cl 3p"], [19.8, 34.8, 1, "47% As 4s, 28% F 2p"], [20.7, 30.7, 1, "52% As 4s, 22% F 2p"], [25.9, 14.7, 2, "80% Cl 3s"], [36.7, 101.6, 2, "88% F 2s"], [673.8, 1012.9, 2, "100% F 1s", "DFT's"]], "BEB_cross_section_Å²": {"10 eV": 0.0892, "12 eV": 0.287, "15 eV": 1.14, "20 eV": 2.89, "30 eV": 5.42, "50 eV": 7.5, "70 eV": 7.96, "100 eV": 7.78, "200 eV": 6.21, "500 eV": 3.68, "1000 eV": 2.23}, "its_peak": {"eV": 75, "Å²": 7.98}, "BEB_rate_coefficient_for_Maxwellian_electrons_m³_per_s": {"kT = 2 eV": 2e-16, "kT = 3 eV": 1.6e-15, "kT = 5 eV": 1e-14, "kT = 10 eV": 5.5e-14}, "agreement": "Its first level, at 9.09 eV, is 2% above ωB97M-V's vertical ionisation energy. Its peak is 10% above that on Hartree–Fock's levels, and its rate at kT = 3 eV is 7% above theirs."}, "in_ωB97M-V": {"dipole_moment_D": 2.01, "mean_polarisability_Å³": 6.67}, "atoms_in_ωB97X-D3(BJ)_Å": "As 0.000 0.000 0.000; F -1.716 -0.048 -0.273; Cl 0.504 -1.876 -0.909", "run_times": ["ωB97X-D3(BJ) relaxations of a neutral species, with its vibrations, and its single points in four functionals and with spin–orbit coupling, and its ions at that structure, its Hartree–Fock orbitals and its dipole in small fields, in PySCF (3 atoms): 168 s on 4 vCPUs (AMD EPYC).", "ωB97X-D3(BJ) single points of a neutral and its cation, with the neutral's Hartree–Fock orbitals and G0W0 levels, in PySCF (3 atoms): 33 s on 4 vCPUs (AMD EPYC)."]}